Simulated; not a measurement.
{"formula": "TlMn2SnO6", "space_group": "P1", "property": "orbital make-up of the electronic states", "method": {"name": "r²SCAN+U (U = 1.7 eV on Mn), with Löwdin's projections of the states", "program": "our DFT code", "known_error": "In our tests on eleven compounds of Cr to Ni, VASP's U, which acts on other orbitals than our DFT code's, gave the d states 1 to 9 points more of the valence edge, in one made the lowest empty state another band's, and moved the d states' centre up by up to 0.4 eV and the anion's p down by up to 0.6 in the five where those were compared, while another choice of orbitals often changes a share by 10 to 60% of itself."}, "notes": ["Our DFT code projects the states on free atoms' orbitals, made orthogonal by Löwdin's method, and our own script averages over energy, so counts and shares are approximate.", "A shell's centre is the mean energy of the middle 80% of its filled states, over all its element's atoms, and its marks are the means around their 10% and 90% points. Its count includes its share of the bonds, so a formally empty shell has one too.", "What a shell has below the lowest energy that is counted, as in the 2s bands of N, O and F, is left out, so its count can be short.", "Energies are from the valence-band top, and states are counted down to −12 eV, or −17 for Tl 6s and Sn 5s. A shell may have gaps between its marks, so its centre is a mean and needn't be a level. Weight in a distant band can pull a mark far out, and the centre too.", "The U lowers the filled states of the shell that it acts on and raises the empty ones, so these figures depend on its size.", "The shares of the highest filled and the lowest empty state are means over any states that are degenerate with them. Those within 0.3 eV can differ, since a flatter band nearby can outweigh that state.", "The rest of the states lies in shells that aren't named, such as most elements' outer s, or in no orbital, as between the atoms. Most metals' empty p shells aren't projected on, so their neighbours' counts and shares take in part of that weight.", "These states are calculated without spin–orbit coupling, which would split Sn 5p and Tl 6p.", "The remaining notes are on the crystal's structure and ground state.", "In our tests on oxides, the gap in r²SCAN with a U missed measured ones by 0.5 eV on average, and was about as often too wide as too narrow.", "r²SCAN+U can choose the wrong magnetic order, or give one to a crystal that really has none."], "caution": "The crystal's structure or ground state is in some doubt; see the notes after the results.", "values": {"filled_shells": {"Tl 6s": {"electrons_per_atom": 0.8, "centre_eV": -6.56, "lower_mark_eV": -7.9, "upper_mark_eV": -3.5}, "Tl 6p": {"electrons_per_atom": 0.7, "centre_eV": -4.44, "lower_mark_eV": -6.2, "upper_mark_eV": -2.5}, "Mn 3d": {"electrons_per_atom": 5.0, "centre_eV": -3.15, "lower_mark_eV": -5.6, "upper_mark_eV": -0.6}, "Sn 5s": {"electrons_per_atom": 0.7, "centre_eV": -7.34, "lower_mark_eV": -8.4, "upper_mark_eV": -4.6}, "Sn 5p": {"electrons_per_atom": 0.9, "centre_eV": -4.96, "lower_mark_eV": -6.6, "upper_mark_eV": -2.8}, "O 2p": {"electrons_per_atom": 5.0, "centre_eV": -3.64, "lower_mark_eV": -6.3, "upper_mark_eV": -1.6}}, "shares_within_0.3_eV_of_the_valence_band_top_percent": {"Mn 3d": 48, "O 2p": 47, "Sn 5p": 1, "the rest": 4}, "shares_within_0.3_eV_of_the_conduction_band_bottom_percent": {"O 2p": 32, "Tl 6s": 27, "Sn 5s": 8, "Mn 3d": 1, "Tl 6p": 1, "Sn 5p": 1, "the rest": 30}, "shares_of_the_highest_filled_state_percent": {"O 2p": 52, "Mn 3d": 43, "Sn 5p": 1, "the rest": 4}, "shares_of_the_lowest_empty_state_percent": {"O 2p": 28, "Tl 6s": 28, "Sn 5s": 8, "Mn 3d": 1, "the rest": 35}}, "structure": {"cell": {"a": 5.303, "b": 5.369, "c": 5.68, "alpha": 62.28, "beta": 89.56, "gamma": 61.58}, "sites": [["Tl", "1a", 0, 0, 0], ["Mn", "1a", 0.2147, 0.5669, 0.6394], ["Mn", "1a", 0.7309, 0.5382, 0.1887], ["Sn", "1a", 0.5181, 0.9628, 0.5539], ["O", "1a", 0.1356, 0.4289, 0.3923], ["O", "1a", 0.3303, 0.7243, 0.8408], ["O", "1a", 0.4187, 0.7498, 0.3776], ["O", "1a", 0.589, 0.0541, 0.8575], ["O", "1a", 0.7998, 0.0696, 0.3515], ["O", "1a", 0.9294, 0.4956, 0.8383]], "relaxed_in": "r²SCAN+U (U = 1.7 eV on Mn)", "starting_structure": "a calculated one from the Alexandria database"}, "ground_state": {"method": "r²SCAN+U", "program": "our DFT code", "energy_above_hull_meV_per_atom": 95, "magnetic_order": "antiferromagnetic"}, "notes_on_the_results": {"notes": ["The remaining notes are on the crystal's structure and ground state.", "The electrons with a U may settle in several states, and this is the lowest that a search found in this cell."]}, "run_times": {"this_property": ["Our DFT code, r²SCAN+U single point with density of states (20 atoms, 120 k-points, 770-point k-mesh for the density of states, spin-polarised): 9.0 min on 16 vCPUs (Intel Xeon)."]}}